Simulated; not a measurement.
{"series": "Mg on In's site in In2O3, at each charge, as a scatterer of heat", "what_changes": "the charge", "about": "These values are gathered from the members' own records, and the series may have further members that aren't given here. A pair of members is compared in the methods that have both. The methods disagree on it if two put it in opposite orders, each by more than any stated margin, and it's otherwise too close to tell if one is within that margin. Signs are counted likewise. A percentage is null where the mean size is within the margin. Agreement between methods doesn't show that they're right.", "quantities": [{"quantity": "the thermal resistivity that 1e20 defects per cm³ add at 300 K, in m K/kW", "methods_and_checks": ["Each value is from VASP's force constants in that method, our T-matrix for one defect, and phono3py's Boltzmann equation, with our own sum over the three lowest branches. HSE06 and PBEsol take part of their force constants from r²SCAN, so the three aren't independent. Scattering by free carriers is left out, and for dopants that give them the measured added resistivity is typically four times r²SCAN's. For other impurities r²SCAN's is typically off by a factor of 1.6, either way. Both missed our pass mark of 1.5. Defects nearly always lower the conductivity, so the tally of signs says little here."], "members": [{"member": "a charge of +1", "note": "It's at 24d (0.2838, 0, 0.25).", "r²SCAN": 13.9, "HSE06": 12.1, "PBEsol": 14.4}, {"member": "a charge of −1", "note": "It's at 24d (0.2838, 0, 0.25).", "r²SCAN": 4.3, "HSE06": 3.98, "PBEsol": 4.39}], "agreement": {"all methods": {"on_each_member's_sign": {"agree": 2, "disagree": 0}, "on_each_pair's_order": {"agree": 1, "disagree": 0}}, "HSE06 against r²SCAN": {"on_each_member's_sign": {"agree": 2, "disagree": 0}, "on_each_pair's_order": {"agree": 1, "disagree": 0}, "mean_difference": -1.06, "mean_absolute_difference_as_percent_of_the_mean_size": 11.6, "mean_absolute_difference_in_changes_between_members_as_percent_of_their_mean_size": 15.4}, "PBEsol against r²SCAN": {"on_each_member's_sign": {"agree": 2, "disagree": 0}, "on_each_pair's_order": {"agree": 1, "disagree": 0}, "mean_difference": 0.295, "mean_absolute_difference_as_percent_of_the_mean_size": 3.2, "mean_absolute_difference_in_changes_between_members_as_percent_of_their_mean_size": 4.3}}}, {"quantity": "the fall in the conductivity, as a mean over directions, at 300 K with 1e20 defects per cm³, in per cent", "methods_and_checks": ["Each value is from VASP's force constants in that method, our T-matrix for one defect, and phono3py's Boltzmann equation, with our own sum over the three lowest branches. HSE06 and PBEsol take part of their force constants from r²SCAN, so the three aren't independent. Scattering by free carriers is left out, and for dopants that give them the measured added resistivity is typically four times r²SCAN's. For other impurities r²SCAN's is typically off by a factor of 1.6, either way. Both missed our pass mark of 1.5. Defects nearly always lower the conductivity, so the tally of signs says little here."], "members": [{"member": "a charge of +1", "note": "It's at 24d (0.2838, 0, 0.25).", "r²SCAN": 15.1, "HSE06": 12.9, "PBEsol": 15.0}, {"member": "a charge of −1", "note": "It's at 24d (0.2838, 0, 0.25).", "r²SCAN": 5.3, "HSE06": 4.7, "PBEsol": 5.1}], "agreement": {"margin": 1.0, "all methods": {"on_each_member's_sign": {"agree": 2, "disagree": 0}, "on_each_pair's_order": {"agree": 1, "disagree": 0}}, "HSE06 against r²SCAN": {"on_each_member's_sign": {"agree": 2, "disagree": 0}, "on_each_pair's_order": {"agree": 1, "disagree": 0}, "mean_difference": -1.4, "mean_absolute_difference_as_percent_of_the_mean_size": 13.7, "mean_absolute_difference_in_changes_between_members_as_percent_of_their_mean_size": 16.3}, "PBEsol against r²SCAN": {"on_each_member's_sign": {"agree": 2, "disagree": 0}, "on_each_pair's_order": {"agree": 1, "disagree": 0}, "mean_difference": -0.15, "mean_absolute_difference_as_percent_of_the_mean_size": 1.5, "mean_absolute_difference_in_changes_between_members_as_percent_of_their_mean_size": 1.0}}}, {"quantity": "the guest's mean stiffness against being moved alone, as a change in per cent from that of the atom that it replaces", "methods_and_checks": ["Each value is from VASP's force constants in that method, our T-matrix for one defect, and phono3py's Boltzmann equation, with our own sum over the three lowest branches. HSE06 and PBEsol take part of their force constants from r²SCAN, so the three aren't independent. Scattering by free carriers is left out, and for dopants that give them the measured added resistivity is typically four times r²SCAN's. For other impurities r²SCAN's is typically off by a factor of 1.6, either way. Both missed our pass mark of 1.5."], "members": [{"member": "a charge of +1", "note": "It's at 24d (0.2838, 0, 0.25).", "r²SCAN": -36.0, "HSE06": -37.0, "PBEsol": -36.0}, {"member": "a charge of −1", "note": "It's at 24d (0.2838, 0, 0.25).", "r²SCAN": -52.0, "HSE06": -54.0, "PBEsol": -52.0}], "agreement": {"margin": 2.0, "all methods": {"on_each_member's_sign": {"agree": 2, "disagree": 0}, "on_each_pair's_order": {"agree": 1, "disagree": 0}}, "HSE06 against r²SCAN": {"on_each_member's_sign": {"agree": 2, "disagree": 0}, "on_each_pair's_order": {"agree": 1, "disagree": 0}, "mean_difference": -1.5, "mean_absolute_difference_as_percent_of_the_mean_size": 3.4, "mean_absolute_difference_in_changes_between_members_as_percent_of_their_mean_size": 6.2}, "PBEsol against r²SCAN": {"on_each_member's_sign": {"agree": 2, "disagree": 0}, "on_each_pair's_order": {"agree": 1, "disagree": 0}, "mean_difference": 0.0, "mean_absolute_difference_as_percent_of_the_mean_size": 0.0, "mean_absolute_difference_in_changes_between_members_as_percent_of_their_mean_size": 0.0}}}]}